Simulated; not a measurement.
{"formula": "Ru4Ir3", "space_group": "P6_3/m", "property": "orbital make-up of the electronic states", "method": {"name": "r²SCAN, with Löwdin's projections of the states", "program": "our DFT code", "known_error": "In our tests on 61 crystals, our DFT code and VASP agreed within 0.05 eV on a centre and 1 point on a share nine times in ten, but another choice of orbitals often changes a share by 10 to 60% of itself, and typically moves a centre by 0.1 eV, or by 0.3 for an early metal's d and 0.7 for a metal's p."}, "notes": ["Our DFT code projects the states on free atoms' orbitals, made orthogonal by Löwdin's method, and our own script averages over energy, so counts and shares are approximate.", "A shell's centre is the mean energy of the middle 80% of its filled states, over all its element's atoms, and its marks are the means around their 10% and 90% points. Its count includes its share of the bonds, so a formally empty shell has one too.", "Energies are from the Fermi level, and states are counted down to −12 eV. A shell may have gaps between its marks, so its centre is a mean and needn't be a level. Weight in a distant band can pull a mark far out, and the centre too.", "Densities of states are of both spins, and are converged to about 5%, except beside narrow peaks and in dips. Those at the Fermi level are averaged over about 0.1 eV, so beside a steep edge they take in its tail.", "The rest of the states lies in shells that aren't named, such as most elements' outer s, or in no orbital, as between the atoms. Most metals' empty p shells aren't projected on, so their neighbours' counts and shares take in part of that weight.", "These states are calculated without spin–orbit coupling, which would split Ir 5d."], "values": {"filled_shells": {"Ru 4d": {"electrons_per_atom": 7.1, "centre_eV": -3.48, "lower_mark_eV": -6.2, "upper_mark_eV": -1.0}, "Ir 5d": {"electrons_per_atom": 7.8, "centre_eV": -4.13, "lower_mark_eV": -6.8, "upper_mark_eV": -1.2}}, "states_at_the_fermi_level_per_eV_per_atom": 0.76, "mean_states_per_eV_per_atom_in_ranges_from_the_fermi_level": {"−1.5 to 0 eV": 0.78, "−0.3 to 0 eV": 0.75, "0 to 0.3 eV": 0.91, "0 to 1.5 eV": 1.36}, "shares_at_the_fermi_level_percent": {"Ru 4d": 57, "Ir 5d": 37, "the rest": 6}, "states_at_the_fermi_level_per_eV_per_atom_of_its_element": {"Ru 4d": 0.76, "Ir 5d": 0.66}}, "structure": {"cell": {"a": 7.202, "c": 4.3}, "sites": [["Ru", "2c", "1/3", "2/3", 0.25], ["Ru", "6h", 0.4791, 0.0959, 0.25], ["Ir", "6h", 0.0469, 0.8053, 0.25]], "relaxed_in": "r²SCAN", "starting_structure": "a calculated one from the Alexandria database"}, "ground_state": {"method": "r²SCAN", "program": "our DFT code", "energy_above_hull_meV_per_atom": 15, "magnetic_order": "none"}, "notes_on_the_results": {"notes": ["Within 1.5 eV of the Fermi level the density of states, per eV and atom and averaged over about 0.1 eV, is highest (1.78) at +1.15 eV. Within 1.5 eV of the Fermi level it is lowest (0.69) at −0.70 eV."]}, "run_times": {"this_property": ["Our DFT code, r²SCAN single point with density of states (14 atoms, 288 k-points, 1,815-point k-mesh for the density of states): 68 s on 16 vCPUs (Intel Xeon)."]}}